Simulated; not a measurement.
{"formula": "Pb2MgO2Cl2", "space_group": "C2/m", "property": "effective masses", "method": {"name": "r²SCAN+rVV10 without spin–orbit coupling or phonons, as the bare bands' conductivity masses, averaged over each edge's carriers at 300 K", "program": "The DFT code and BoltzTraP2 26.3.1", "known_error": "Without spin–orbit coupling, masses in compounds of Tl, Pb, Bi, Po or At can be far off, and in our tests on two lead chalcogenides were about four times the measured ones or more."}, "notes": ["The layers lie in the ab plane.", "A carrier's mass is the harmonic mean over directions.", "The distance to the next band is the least at one k-point, among the states within 0.1 eV of the edge.", "Spin–orbit coupling on its heavy atoms can change the masses markedly.", "Coordinates of k are in the reciprocal axes of the conventional cell.", "The remaining notes are on the crystal's structure and ground state.", "The gap in r²SCAN+rVV10 is typically 20 to 30% too narrow, by our tests.", "With spin–orbit coupling a gap in r²SCAN+rVV10 is usually too narrow, so it needn't be nearer the real one than the gap without."], "caution": "Some of these results are doubtful; see the notes after them.", "structure": {"cell": {"a": 11.934, "b": 3.697, "c": 7.618, "beta": 123.3}, "sites": [["Pb", "4i", 0.1852, 0, 0.7598], ["Mg", "2a", 0, 0, 0], ["O", "4i", 0.1839, 0, 0.0614], ["Cl", "4i", 0.4342, 0, 0.7222]], "relaxed_in": "r²SCAN+rVV10", "starting_structure": "a calculated one from the Open Quantum Materials Database"}, "values": {"electron_mass_mₑ": 0.44, "electron_masses_by_direction_mₑ": {"at 12° from a": 0.27, "along b": 0.49, "at 12° from the normal to the ab plane": 0.91}, "electron_mass_within_layers_mₑ": 0.35, "electron_density_of_states_mass_mₑ": 0.76, "effective_density_of_conduction_states_at_300_K_per_cm3": 1.7e+19, "conduction_bottom_at": "near k = (1.08, 0, −0.31)", "distance_to_the_next_conduction_band_eV": 0.67, "hole_mass_mₑ": 2.4, "hole_masses_by_direction_mₑ": {"at 7° from the normal to the ab plane": 1.5, "along b": 2.8, "at 7° from a": 4.7}, "hole_mass_within_layers_mₑ": 3.4, "hole_density_of_states_mass_mₑ": 6.0, "effective_density_of_valence_states_at_300_K_per_cm3": 3.7e+20, "valence_top_at": "zone-boundary point k = (0, 0, 0.5)", "distance_to_the_next_valence_band_eV": 0.45}, "ground_state": {"method": "r²SCAN+rVV10", "program": "dft", "energy_above_hull_meV_per_atom": 50, "magnetic_order": "none"}, "notes_on_the_results": {"notes": ["HSE06 puts the valence top near k = (0.98, 0.24, −0.48), so the holes' masses may differ from these."]}, "run_times": {"this_property": ["r²SCAN+rVV10 single point with band energies, 2 runs (7 atoms, 60 k-points): 6 s (bands at 2 k-points) and 16 s (bands at 111 k-points) on 4 vCPUs (Intel Xeon).", "r²SCAN+rVV10 single point with band energies, 4 runs (7 atoms, 60 k-points): from 4 s (bands at 262 k-points) to 10 s (bands at 289 k-points) on 16 vCPUs, summing to 22 s.", "BoltzTraP2, band interpolation and Boltzmann transport (7 atoms, 3 bands, 622 irreducible k-points): 10 s on 4 vCPUs (AMD EPYC).", "Together these used 8.0 vCPU-minutes."]}}